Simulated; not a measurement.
{"formula": "TlInGa2Br8", "space_group": "I-4m2", "property": "Bader charges", "method": {"name": "r²SCAN+rVV10, with Bader's analysis of the density", "program": "our DFT code", "known_error": "In our tests on over 100 crystals, our DFT code's and VASP's mean charges of an element differed by 0.01 e in the median, and by about 0.3 e at most, in perchlorates, where our DFT code's match a calculation with all the electrons."}, "notes": ["A Bader charge is not an oxidation state: in a salt it's usually smaller, and in an alloy it also counts how the atoms share the space.", "Our own script averages the atoms' charges, and gives any maximum of the density on a bond between two like atoms of a non-metal or metalloid to those atoms.", "The values leave out spin–orbit coupling.", "The remaining notes are on the crystal's structure and ground state.", "Without spin–orbit coupling, the gap in r²SCAN+rVV10 of a halide of Tl or Pb is typically about 10% too narrow.", "With spin–orbit coupling a gap in r²SCAN+rVV10 is usually too narrow, so it needn't be nearer the real one than the gap without."], "structure": {"cell": {"a": 10.2, "c": 8.393}, "sites": [["Tl", "2a", 0, 0, 0], ["In", "2c", 0, 0.5, 0.25], ["Ga", "2b", 0, 0, 0.5], ["Ga", "2d", 0, 0.5, 0.75], ["Br", "8i", 0.1853, 0, 0.6647], ["Br", "8i", 0.3163, 0, 0.0837]], "relaxed_in": "r²SCAN+rVV10", "starting_structure": "a calculated one from the Alexandria database"}, "values": {"mean_charges_e": {"Tl": 0.74, "In": 0.8, "Ga": 1.41, "Br": -0.54}, "mean_basin_volumes_Å3": {"Tl": 30.3, "In": 29.0, "Ga": 12.8, "Br": 40.8}}, "ground_state": {"method": "r²SCAN+rVV10", "program": "our DFT code", "energy_above_hull_meV_per_atom": 41, "magnetic_order": "none"}, "notes_on_the_results": {"notes": ["The basins leave out 6% of the cell, where the density is under 0.001 electrons per bohr³."]}, "run_times": {"this_property": ["Our DFT code, r²SCAN+rVV10 single point with Bader charges (12 atoms, 5×5×5 k-mesh): 58 s on 4 vCPUs (Intel Xeon)."]}}